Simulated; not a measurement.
{"formula": "Dy3Ni6Ga2", "space_group": "Im-3m", "property": "Bader charges", "method": {"name": "r²SCAN, with Bader's analysis of the density", "program": "our DFT code", "known_error": "In our tests on ten compounds of lanthanides with 4f in the core, our DFT code's charge on the lanthanide was 0.03 to 0.08 e higher than VASP's, and no other element's differed by more."}, "notes": ["A Bader charge is not an oxidation state: in a salt it's usually smaller, and in an alloy it also counts how the atoms share the space.", "Our own script averages the atoms' charges, and gives any maximum of the density on a bond between two like atoms of a non-metal or metalloid to those atoms.", "Electrons between the atoms, as in an electride, count as an atom's unless the density has a maximum there.", "The remaining notes are on the crystal's structure and ground state.", "Dy is calculated as trivalent, with its 4f electrons held in the core, so their moment and levels are left out. Its PAW file is pslibrary's, regenerated with an added f projector that was set by agreement with VASP."], "structure": {"cell": {"a": 8.816}, "sites": [["Dy", "12e", 0.2928, 0, 0], ["Ni", "24h", 0, 0.3359, 0.3359], ["Ga", "8c", 0.25, 0.25, 0.25]], "relaxed_in": "r²SCAN", "starting_structure": "a calculated one from the Materials Project"}, "values": {"mean_charges_e": {"Dy": 1.3, "Ni": -0.54, "Ga": -0.3}, "mean_basin_volumes_Å3": {"Dy": 17.9, "Ni": 14.0, "Ga": 16.7}, "electrons_outside_the_atoms_per_formula_unit": 0.04}, "ground_state": {"method": "r²SCAN", "program": "our DFT code", "energy_above_hull_meV_per_atom": 0, "magnetic_order_without_4f_moments": "none"}, "notes_on_the_results": {"notes": ["The density has maxima away from the nuclei, whose 0.04 electrons per formula unit belong to no atom."]}, "run_times": {"this_property": ["Our DFT code, r²SCAN single point with Bader charges (22 atoms, 7×7×7 k-mesh): 69 s on 4 vCPUs (AMD EPYC)."]}}